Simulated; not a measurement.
{"formula": "Mg5Bi", "space_group": "Pmmn", "property": "plasma frequency and Fermi velocity", "method": {"name": "r²SCAN", "program": "The DFT code and BoltzTraP2 26.3.1", "known_error": "In our tests on 28 metals, its plasma frequencies missed the measured ones by 13% in the median and were mostly too high, most of all in the magnets Fe and FeSn, at 1.7 and 2.6 times the measured."}, "notes": ["BoltzTraP2 interpolated the bands from 4214 irreducible k-points. The sums over the Fermi surface are at 300 K, without spin–orbit coupling. The plasma frequency is Drude's, unscreened. All electrons are taken to have one mean free path λ, which isn't calculated. Correlations that make electrons heavier are left out."], "caution": "The crystal's structure or ground state is in some doubt; see the notes after the results.", "structure": {"origin_choice": 2, "cell": {"a": 4.4, "b": 9.994, "c": 6.482}, "sites": [["Mg", "2a", 0.25, 0.25, 0.1268], ["Mg", "4e", 0.25, 0.5798, 0.1186], ["Mg", "4e", 0.25, 0.5815, 0.632], ["Bi", "2a", 0.25, 0.25, 0.6272]], "relaxed_in": "r²SCAN", "starting_structure": "a calculated one from the Alexandria database"}, "values": {"plasma_frequency_eV": 5.36, "rms_fermi_velocity_1e5_m_per_s": 8.16, "resistivity_times_mean_free_path_1e-16_ohm_m2": 14.6, "lowest_plasma_frequency_eV": 4.92, "highest_plasma_frequency_eV": 5.78, "resistivity_times_mean_free_path_along_best_axis_1e-16_ohm_m2": 12.4, "resistivity_times_mean_free_path_along_worst_axis_1e-16_ohm_m2": 17.3}, "ground_state": {"method": "r²SCAN", "program": "dft", "energy_above_hull_meV_per_atom": 86, "magnetic_order": "none"}, "notes_on_the_results": {"notes": ["The plasma frequency is 5.78 eV along a, 5.36 along b and 4.92 along c, with a root mean square of 5.36. On their own k-mesh, these sums have 0.39 states per eV and atom at the Fermi level.", "The resistivity times λ is 12.4 × 10⁻¹⁶ Ω m² along a, 14.9 along b and 17.3 along c, with a harmonic mean of 14.6.", "The remaining notes are on the crystal's structure and ground state.", "The crystal's relaxation began in space group P2_1/m with 12 atoms in the primitive cell, and ended within 0.03 Å of the higher symmetry of space group Pmmn.", "Another structure of this formula, one from Alexandria in space group Cmmm, lies 10 meV per atom below the crystal."]}, "run_times": {"this_property": ["r²SCAN single point with band energies, 11 runs (12 atoms, 162 k-points): from 9 s (bands at 230 k-points) to 55 s (bands at 1,405 k-points) on 16 vCPUs, summing to 4.8 min.", "BoltzTraP2, band interpolation and Boltzmann transport, 4 runs (12 atoms): from 7 s (8 bands, 90 irreducible k-points) to 24 s (10 bands, 1,510 irreducible k-points) on 4 vCPUs (Intel Xeon), summing to 53 s.", "BoltzTraP2, band interpolation and Boltzmann transport (12 atoms, 10 bands, 4,214 irreducible k-points): 45 s on 32 vCPUs (AMD EPYC).", "Together these used 1.7 vCPU-hours."]}}